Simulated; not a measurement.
{"pair": "He–Zn", "atomic_numbers": [2, 30], "series": ["Short-range repulsion between He and another atom", "Short-range repulsion between Zn and another atom"], "about": "The energy of two neutral atoms as they're pushed together, over that of the separate atoms in the same method. It sets how an ion scatters and slows in plasma etching, sputtering and implantation. Each value is that of the lowest electronic state found with the nuclei at rest. A real collision can be too fast to stay in that state, and can eject electrons, and in a solid the neighbours change the last few eV.", "method": "All-electron calculations in PySCF, spin-unrestricted, with scalar relativity (spin-free X2C), Gaussian nuclei, density fitting and no spin–orbit coupling. The basis is Dyall's uncontracted all-electron triple-zeta one, to which we added even-tempered diffuse functions, and d and f functions in its gaps. It has no counterpoise correction. Of the functionals, r²SCAN is the main one, and only ωB97M-V has a term for dispersion.", "search": "At each distance r²SCAN searched the spins and the numbers of filled σ, π, δ and φ orbitals, in the like double-zeta basis, with real orbitals and the symmetry C2v. It moved one electron at a time, tried the neighbouring distances' configurations and orbitals, and tried opposite spins on the two atoms. The other methods ranked up to twelve of its configurations within 2 eV of its lowest, in that basis. Its own lowest few and each of theirs were then run in the triple-zeta basis, where each method gives its lowest. They all start from r²SCAN's orbitals, so they can miss a state that it puts higher or lacks, as where Hartree–Fock would part the two spins further, or slide into another of the same symmetry. No solution's stability was tested, so one may be a saddle point, and too high. For each free atom, up to eight within 2 eV were run in every method. A d-block atom was also run from every high-spin filling of its s and d orbitals, and of their hybrids. Under about 100 eV, Hartree–Fock then made a like search of its own for the pair, and gives the lower of its two results. MP2 and CCSD(T) weren't run on that search's states.", "correlated_methods": "CCSD(T) is unrestricted MP2 in the triple-zeta basis, plus the difference between CCSD(T) and MP2 in the double-zeta one, without its highest empty orbitals. For the pair it's the lowest over the configurations that are lowest in r²SCAN, ωB97M-V or MP2. A run with an amplitude over 0.6 has broken down, and isn't counted, for the pair or for an atom. CCSD(T) also needs the same Hartree–Fock determinant in both bases. So under 100 eV it isn't given where a jump in the difference between their MP2 correlation energies suggests otherwise, as at about 0.2% of points. MP2 and CCSD(T) correlate all 32 electrons.", "formulas": "ZBL, Kr–C and Molière aren't calculations of this pair. They're the general screened Coulomb formulas that simulators of sputtering and implantation use, with the last two on Firsov's screening length, as in SDTrimSP's manual (Mutzke et al., report IPP 2019-02).", "numerical_checks": "A sample of 89 pairs was searched again, about twice as widely. Atoms with open d shells are the hardest to search, and there is one such atom in 39 of those pairs, and two in 14. Of the sample's 1845 distances, the second search was over 0.05 eV lower at 5 (at worst by 0.08 eV, for Mg–La at 2.2 Å, or 4% of its energy of 2.11 eV), and the first at 4 (at worst by 0.12 eV, for Br–Zr at 2 Å, or 7.1% of its energy of -1.67 eV). At 24 test geometries of 12 pairs, a much finer grid, exact integrals on the same density, and dropping fewer nearly dependent functions each moved r²SCAN's repulsion by at most 0.004 eV, and at most 0.7%.", "lab_check": "This sort of pair hasn't been checked against measurements, which we have only for pairs of noble gases. Pairs of noble gases missed our check against 26 curves of 14 pairs, which were fitted to the scattering of fast beams between 1954 and 1974, and mostly come from one review (Leonas, Sov. Phys. Usp. 15, 266 (1973)). At the middles of those curves, from 0.4 to 78 eV, r²SCAN's closest approach is off by a mean 5.4% (the mark was 5%, the signed mean is +3.7% and the worst 13%), CCSD(T)'s by 5.4% and the ZBL formula's by 9.7%. In its changes between pairs, of a mean 0.61 Å, r²SCAN is off by 21% (the mark was a third), with the right sign in 219 of the 222 over 0.1 Å.", "free_atoms_in_r²SCAN": {"He": {"spin": 0, "highest_filled_level_eV": -16.54}, "Zn": {"spin": 0, "highest_filled_level_eV": -6.22}}, "energies_eV": [{"distance_Å": 0.05, "r²SCAN": 11768.3, "LDA": 11768.8, "PBE0": 11768.2, "ωB97M-V": 11769.2, "Hartree–Fock": 11767.5, "MP2": 11769.2, "CCSD(T)": 11768.6, "ZBL": 11925.4, "Kr–C": 12124.6, "Molière": 11532.7}, {"distance_Å": 0.07, "r²SCAN": 7389.2, "LDA": 7389.4, "PBE0": 7389.0, "ωB97M-V": 7389.8, "Hartree–Fock": 7388.0, "MP2": 7389.8, "CCSD(T)": 7389.2, "ZBL": 7511.3, "Kr–C": 7636.8, "Molière": 7267.0}, {"distance_Å": 0.1, "r²SCAN": 4340.3, "LDA": 4339.9, "PBE0": 4339.9, "ωB97M-V": 4340.6, "Hartree–Fock": 4339.0, "MP2": 4340.8, "CCSD(T)": 4340.2, "ZBL": 4424.0, "Kr–C": 4490.7, "Molière": 4285.9}, {"distance_Å": 0.125, "r²SCAN": 3039.3, "LDA": 3038.5, "PBE0": 3038.9, "ωB97M-V": 3039.6, "Hartree–Fock": 3038.0, "MP2": 3039.9, "CCSD(T)": 3039.2, "ZBL": 3098.1, "Kr–C": 3142.2, "Molière": 3004.9}, {"distance_Å": 0.15, "r²SCAN": 2226.8, "LDA": 2226.0, "PBE0": 2226.5, "ωB97M-V": 2227.2, "Hartree–Fock": 2225.5, "MP2": 2227.6, "CCSD(T)": 2226.9, "ZBL": 2276.5, "Kr–C": 2310.0, "Molière": 2212.2}, {"distance_Å": 0.2, "r²SCAN": 1287.4, "LDA": 1287.0, "PBE0": 1287.1, "ωB97M-V": 1287.7, "Hartree–Fock": 1285.6, "MP2": 1288.1, "CCSD(T)": 1287.3, "ZBL": 1348.6, "Kr–C": 1376.2, "Molière": 1322.6}, {"distance_Å": 0.25, "r²SCAN": 791.4, "LDA": 791.5, "PBE0": 791.3, "ωB97M-V": 791.7, "Hartree–Fock": 789.3, "MP2": 792.1, "CCSD(T)": 791.3, "ZBL": 865.6, "Kr–C": 892.5, "Molière": 864.4}, {"distance_Å": 0.3, "r²SCAN": 511.4, "LDA": 511.5, "PBE0": 511.3, "ωB97M-V": 511.7, "Hartree–Fock": 509.2, "MP2": 512.0, "CCSD(T)": 511.2, "ZBL": 585.8, "Kr–C": 611.6, "Molière": 600.7}, {"distance_Å": 0.35, "r²SCAN": 345.9, "LDA": 345.9, "PBE0": 345.8, "ωB97M-V": 346.2, "Hartree–Fock": 343.9, "MP2": 346.5, "CCSD(T)": 345.7, "ZBL": 412.0, "Kr–C": 435.7, "Molière": 436.6}, {"distance_Å": 0.4, "r²SCAN": 243.8, "LDA": 243.7, "PBE0": 243.7, "ωB97M-V": 244.1, "Hartree–Fock": 242.1, "MP2": 244.4, "CCSD(T)": 243.7, "ZBL": 298.6, "Kr–C": 319.4, "Molière": 328.1}, {"distance_Å": 0.45, "r²SCAN": 178.1, "LDA": 177.7, "PBE0": 178.1, "ωB97M-V": 178.4, "Hartree–Fock": 176.9, "MP2": 178.8, "CCSD(T)": 178.1, "ZBL": 221.7, "Kr–C": 239.5, "Molière": 252.9}, {"distance_Å": 0.5, "r²SCAN": 133.9, "LDA": 133.2, "PBE0": 133.9, "ωB97M-V": 134.1, "Hartree–Fock": 133.1, "MP2": 134.5, "CCSD(T)": 134.0, "ZBL": 167.9, "Kr–C": 182.9, "Molière": 198.9}, {"distance_Å": 0.6, "r²SCAN": 79.61, "LDA": 78.67, "PBE0": 79.69, "ωB97M-V": 79.89, "Hartree–Fock": 79.94, "MP2": 80.08, "CCSD(T)": 79.92, "ZBL": 101.1, "Kr–C": 111.4, "Molière": 128.4}, {"distance_Å": 0.7, "r²SCAN": 48.77, "LDA": 47.86, "PBE0": 48.95, "ωB97M-V": 49.1, "Hartree–Fock": 49.78, "MP2": 49.04, "CCSD(T)": 49.16, "ZBL": 63.97, "Kr–C": 71.03, "Molière": 86.24}, {"distance_Å": 0.8, "r²SCAN": 30.3, "LDA": 29.5, "PBE0": 30.5, "ωB97M-V": 30.6, "Hartree–Fock": 31.43, "MP2": 30.44, "CCSD(T)": 30.62, "ZBL": 42.05, "Kr–C": 46.94, "Molière": 59.49}, {"distance_Å": 0.9, "r²SCAN": 19.14, "LDA": 18.46, "PBE0": 19.33, "ωB97M-V": 19.4, "Hartree–Fock": 20.07, "MP2": 19.23, "CCSD(T)": 19.39, "ZBL": 28.46, "Kr–C": 31.92, "Molière": 41.81}, {"distance_Å": 1.0, "r²SCAN": 12.38, "LDA": 11.81, "PBE0": 12.55, "ωB97M-V": 12.61, "Hartree–Fock": 13.11, "MP2": 12.48, "CCSD(T)": 12.58, "ZBL": 19.72, "Kr–C": 22.22, "Molière": 29.79}, {"distance_Å": 1.1, "r²SCAN": 8.259, "LDA": 7.774, "PBE0": 8.409, "ωB97M-V": 8.45, "Hartree–Fock": 8.838, "MP2": 8.371, "CCSD(T)": 8.428, "ZBL": 13.92, "Kr–C": 15.77, "Molière": 21.46}, {"distance_Å": 1.2, "r²SCAN": 5.7, "LDA": 5.286, "PBE0": 5.83, "ωB97M-V": 5.862, "Hartree–Fock": 6.168, "MP2": 5.829, "CCSD(T)": 5.851, "ZBL": 9.988, "Kr–C": 11.36, "Molière": 15.6}, {"distance_Å": 1.3, "r²SCAN": 4.067, "LDA": 3.708, "PBE0": 4.179, "ωB97M-V": 4.203, "Hartree–Fock": 4.46, "MP2": 4.207, "CCSD(T)": 4.206, "ZBL": 7.266, "Kr–C": 8.292, "Molière": 11.42}, {"distance_Å": 1.4, "r²SCAN": 2.987, "LDA": 2.672, "PBE0": 3.082, "ωB97M-V": 3.1, "Hartree–Fock": 3.329, "MP2": 3.13, "CCSD(T)": 3.117, "ZBL": 5.351, "Kr–C": 6.116, "Molière": 8.405}, {"distance_Å": 1.5, "r²SCAN": 2.244, "LDA": 1.964, "PBE0": 2.322, "ωB97M-V": 2.336, "Hartree–Fock": 2.549, "MP2": 2.382, "CCSD(T)": 2.364, "ZBL": 3.985, "Kr–C": 4.55, "Molière": 6.221}, {"distance_Å": 1.6, "r²SCAN": 1.713, "LDA": 1.461, "PBE0": 1.776, "ωB97M-V": 1.786, "Hartree–Fock": 1.99, "MP2": 1.839, "CCSD(T)": 1.821, "ZBL": 2.998, "Kr–C": 3.41, "Molière": 4.625}, {"distance_Å": 1.8, "r²SCAN": 1.027, "LDA": 0.818, "PBE0": 1.061, "ωB97M-V": 1.065, "Hartree–Fock": 1.252, "MP2": 1.115, "CCSD(T)": 1.104, "ZBL": 1.745, "Kr–C": 1.948, "Molière": 2.586}, {"distance_Å": 2.0, "r²SCAN": 0.625, "LDA": 0.451, "PBE0": 0.636, "ωB97M-V": 0.637, "Hartree–Fock": 0.8, "MP2": 0.674, "CCSD(T)": 0.671, "ZBL": 1.05, "Kr–C": 1.133, "Molière": 1.463}, {"distance_Å": 2.2, "r²SCAN": 0.381, "LDA": 0.238, "PBE0": 0.376, "ωB97M-V": 0.375, "Hartree–Fock": 0.51, "MP2": 0.399, "CCSD(T)": 0.401, "ZBL": 0.651, "Kr–C": 0.667, "Molière": 0.837}, {"distance_Å": 2.4, "r²SCAN": 0.231, "LDA": 0.117, "PBE0": 0.218, "ωB97M-V": 0.216, "Hartree–Fock": 0.322, "MP2": 0.23, "CCSD(T)": 0.234, "ZBL": 0.414, "Kr–C": 0.397, "Molière": 0.482}, {"distance_Å": 2.6, "r²SCAN": 0.14, "LDA": 0.05, "PBE0": 0.123, "ωB97M-V": 0.121, "Hartree–Fock": 0.201, "MP2": 0.128, "CCSD(T)": 0.133, "ZBL": 0.269, "Kr–C": 0.238, "Molière": 0.28}, {"distance_Å": 2.8, "r²SCAN": 0.085, "LDA": 0.015, "PBE0": 0.067, "ωB97M-V": 0.065, "Hartree–Fock": 0.124, "MP2": 0.069, "CCSD(T)": 0.073, "ZBL": 0.178, "Kr–C": 0.144, "Molière": 0.164}, {"distance_Å": 3.0, "r²SCAN": 0.052, "LDA": -0.001, "PBE0": 0.035, "ωB97M-V": 0.034, "Hartree–Fock": 0.076, "MP2": 0.035, "CCSD(T)": 0.038, "ZBL": 0.12, "Kr–C": 0.087, "Molière": 0.096}], "closest_approach": {"about": "The turning point of a head-on collision with that energy in the centre-of-mass frame, by interpolating each method's energies.", "values": [{"energy_eV": 1, "distance_Å": {"r²SCAN": 1.811, "LDA": 1.731, "PBE0": 1.823, "ωB97M-V": 1.825, "Hartree–Fock": 1.9, "MP2": 1.844, "CCSD(T)": 1.84, "ZBL": 2.02, "Kr–C": 2.047, "Molière": 2.136}, "formulas'_errors_in_%_of_r²SCAN's_distance": {"ZBL": 11.6, "Kr–C": 13.0, "Molière": 18.0}, "of_the_methods_but_Hartree–Fock": {"spread_in_%_of_r²SCAN's_distance": 6.2, "against_ZBL": "all stop the atoms closer together"}}, {"energy_eV": 3, "distance_Å": {"r²SCAN": 1.399, "LDA": 1.364, "PBE0": 1.409, "ωB97M-V": 1.411, "Hartree–Fock": 1.438, "MP2": 1.415, "CCSD(T)": 1.413, "ZBL": 1.6, "Kr–C": 1.645, "Molière": 1.748}, "formulas'_errors_in_%_of_r²SCAN's_distance": {"ZBL": 14.4, "Kr–C": 17.6, "Molière": 25.0}, "of_the_methods_but_Hartree–Fock": {"spread_in_%_of_r²SCAN's_distance": 3.7, "against_ZBL": "all stop the atoms closer together"}}, {"energy_eV": 10, "distance_Å": {"r²SCAN": 1.052, "LDA": 1.039, "PBE0": 1.056, "ωB97M-V": 1.057, "Hartree–Fock": 1.068, "MP2": 1.054, "CCSD(T)": 1.056, "ZBL": 1.2, "Kr–C": 1.24, "Molière": 1.343}, "formulas'_errors_in_%_of_r²SCAN's_distance": {"ZBL": 14.1, "Kr–C": 17.9, "Molière": 27.7}, "of_the_methods_but_Hartree–Fock": {"spread_in_%_of_r²SCAN's_distance": 1.7, "against_ZBL": "all stop the atoms closer together"}}, {"energy_eV": 30, "distance_Å": {"r²SCAN": 0.802, "LDA": 0.796, "PBE0": 0.804, "ωB97M-V": 0.804, "Hartree–Fock": 0.81, "MP2": 0.803, "CCSD(T)": 0.804, "ZBL": 0.886, "Kr–C": 0.917, "Molière": 0.998}, "formulas'_errors_in_%_of_r²SCAN's_distance": {"ZBL": 10.5, "Kr–C": 14.3, "Molière": 24.4}, "of_the_methods_but_Hartree–Fock": {"spread_in_%_of_r²SCAN's_distance": 1.0, "against_ZBL": "all stop the atoms closer together"}}, {"energy_eV": 100, "distance_Å": {"r²SCAN": 0.555, "LDA": 0.553, "PBE0": 0.555, "ωB97M-V": 0.555, "Hartree–Fock": 0.555, "MP2": 0.556, "CCSD(T)": 0.555, "ZBL": 0.602, "Kr–C": 0.623, "Molière": 0.662}, "formulas'_errors_in_%_of_r²SCAN's_distance": {"ZBL": 8.5, "Kr–C": 12.3, "Molière": 19.3}, "of_the_methods_but_Hartree–Fock": {"spread_in_%_of_r²SCAN's_distance": 0.5, "against_ZBL": "all stop the atoms closer together"}}, {"energy_eV": 300, "distance_Å": {"r²SCAN": 0.3697, "LDA": 0.3697, "PBE0": 0.3696, "ωB97M-V": 0.3698, "Hartree–Fock": 0.3688, "MP2": 0.37, "CCSD(T)": 0.3696, "ZBL": 0.3992, "Kr–C": 0.4106, "Molière": 0.4167}, "formulas'_errors_in_%_of_r²SCAN's_distance": {"ZBL": 8.0, "Kr–C": 11.1, "Molière": 12.7}, "of_the_methods_but_Hartree–Fock": {"spread_in_%_of_r²SCAN's_distance": 0.1, "against_ZBL": "all stop the atoms closer together"}}, {"energy_eV": 1000, "distance_Å": {"r²SCAN": 0.2253, "LDA": 0.2253, "PBE0": 0.2253, "ωB97M-V": 0.2253, "Hartree–Fock": 0.2251, "MP2": 0.2253, "CCSD(T)": 0.2253, "ZBL": 0.2329, "Kr–C": 0.2361, "Molière": 0.2319}, "formulas'_errors_in_%_of_r²SCAN's_distance": {"ZBL": 3.4, "Kr–C": 4.8, "Molière": 2.9}, "of_the_methods_but_Hartree–Fock": {"spread_in_%_of_r²SCAN's_distance": 0.0, "against_ZBL": "all stop the atoms closer together"}}, {"energy_eV": 3000, "distance_Å": {"r²SCAN": 0.126, "LDA": 0.126, "PBE0": 0.126, "ωB97M-V": 0.126, "Hartree–Fock": 0.126, "MP2": 0.126, "CCSD(T)": 0.126, "ZBL": 0.1275, "Kr–C": 0.1286, "Molière": 0.1251}, "formulas'_errors_in_%_of_r²SCAN's_distance": {"ZBL": 1.2, "Kr–C": 2.0, "Molière": -0.7}, "of_the_methods_but_Hartree–Fock": {"spread_in_%_of_r²SCAN's_distance": 0.0, "against_ZBL": "all stop the atoms closer together"}}]}, "momentum_transfer_cross_section": {"about": "The classical scattering integral of 1 − cos θ over the impact area, at that energy in the centre-of-mass frame, by our own quadrature. A calculated curve counts only where it's positive, so the pair's attraction is left out. The nuclear stopping is the energy that the moving atom loses to one at rest, integrated over the impact area, and so is that area times half its loss in a head-on collision. It's for the elements' mean masses, and leaves out electronic stopping.", "values": [{"energy_eV": 100, "area_Å²": {"r²SCAN": 1.25, "LDA": 1.24, "PBE0": 1.25, "ωB97M-V": 1.25, "Hartree–Fock": 1.26, "MP2": 1.25, "CCSD(T)": 1.25, "ZBL": 1.48, "Kr–C": 1.59, "Molière": 1.85}, "formulas'_errors_in_%_of_r²SCAN's_area": {"ZBL": 18.7, "Kr–C": 27.2, "Molière": 47.9}, "nuclear_stopping": {"He on Zn": {"energy_in_the_laboratory_eV": 106, "eV_Å²": {"r²SCAN": 14.4, "ZBL": 17.1}}, "Zn on He": {"energy_in_the_laboratory_eV": 1733, "eV_Å²": {"r²SCAN": 235.0, "ZBL": 279.0}}}}, {"energy_eV": 300, "area_Å²": {"r²SCAN": 0.585, "LDA": 0.584, "PBE0": 0.585, "ωB97M-V": 0.586, "Hartree–Fock": 0.582, "MP2": 0.587, "CCSD(T)": 0.585, "ZBL": 0.688, "Kr–C": 0.733, "Molière": 0.793}, "formulas'_errors_in_%_of_r²SCAN's_area": {"ZBL": 17.5, "Kr–C": 25.3, "Molière": 35.5}, "nuclear_stopping": {"He on Zn": {"energy_in_the_laboratory_eV": 318, "eV_Å²": {"r²SCAN": 20.3, "ZBL": 23.8}}, "Zn on He": {"energy_in_the_laboratory_eV": 5200, "eV_Å²": {"r²SCAN": 331.0, "ZBL": 389.0}}}}, {"energy_eV": 1000, "area_Å²": {"r²SCAN": 0.229, "LDA": 0.23, "PBE0": 0.229, "ωB97M-V": 0.23, "Hartree–Fock": 0.229, "MP2": 0.23, "CCSD(T)": 0.229, "ZBL": 0.256, "Kr–C": 0.267, "Molière": 0.266}, "formulas'_errors_in_%_of_r²SCAN's_area": {"ZBL": 11.8, "Kr–C": 16.5, "Molière": 15.9}, "nuclear_stopping": {"He on Zn": {"energy_in_the_laboratory_eV": 1061, "eV_Å²": {"r²SCAN": 26.5, "ZBL": 29.6}}, "Zn on He": {"energy_in_the_laboratory_eV": 17334, "eV_Å²": {"r²SCAN": 432.0, "ZBL": 483.0}}}}, {"energy_eV": 3000, "area_Å²": {"r²SCAN": 0.0831, "LDA": 0.0831, "PBE0": 0.0831, "ωB97M-V": 0.0831, "Hartree–Fock": 0.083, "MP2": 0.0832, "CCSD(T)": 0.0831, "ZBL": 0.0871, "Kr–C": 0.0891, "Molière": 0.0855}, "formulas'_errors_in_%_of_r²SCAN's_area": {"ZBL": 4.7, "Kr–C": 7.1, "Molière": 2.9}, "nuclear_stopping": {"He on Zn": {"energy_in_the_laboratory_eV": 3184, "eV_Å²": {"r²SCAN": 28.8, "ZBL": 30.1}}, "Zn on He": {"energy_in_the_laboratory_eV": 52003, "eV_Å²": {"r²SCAN": 470.0, "ZBL": 492.0}}}}]}, "electronic_states": {"about": "In r²SCAN. The screening is the energy as a share of the bare nuclei's repulsion. The spin is the excess of electrons with one spin over those with the other, or 2S. Where S² is well over S(S + 1), the determinant mixes several spin states, and its spin needn't be the true ground state's. Other methods' spins are given where their lowest configuration's differs. A dipole is positive if the second atom's end is. The next configuration's energy is over the lowest's, and is given only where one that was run lies within 1 eV. It has to differ in its numbers of σ, π, δ or φ electrons, or of doubly filled orbitals.", "values": [{"distance_Å": 0.05, "screening": 0.681, "electrons": "15 σ, 13 π, 4 δ", "spin": 2, "S²": 2.01, "highest_filled_level_eV": -4.56, "dipole_D": -0.17, "next_configuration_eV": 0.57, "starts_tried": 10}, {"distance_Å": 0.07, "screening": 0.599, "electrons": "15 σ, 13 π, 4 δ", "spin": 2, "S²": 2.0, "highest_filled_level_eV": -4.5, "dipole_D": -0.22, "next_configuration_eV": 0.56, "starts_tried": 11}, {"distance_Å": 0.1, "screening": 0.502, "electrons": "15 σ, 13 π, 4 δ", "spin": 2, "S²": 2.0, "highest_filled_level_eV": -4.46, "dipole_D": -0.21, "next_configuration_eV": 0.5, "starts_tried": 11}, {"distance_Å": 0.125, "screening": 0.44, "electrons": "15 σ, 13 π, 4 δ", "spin": 2, "S²": 2.0, "highest_filled_level_eV": -4.43, "dipole_D": -0.17, "next_configuration_eV": 0.51, "starts_tried": 11}, {"distance_Å": 0.15, "screening": 0.387, "electrons": "15 σ, 13 π, 4 δ", "spin": 2, "S²": 2.0, "highest_filled_level_eV": -4.38, "dipole_D": -0.14, "next_configuration_eV": 0.58, "starts_tried": 11}, {"distance_Å": 0.2, "screening": 0.298, "electrons": "15 σ, 13 π, 4 δ", "spin": 2, "S²": 2.0, "highest_filled_level_eV": -4.28, "dipole_D": -0.13, "next_configuration_eV": 0.58, "starts_tried": 11}, {"distance_Å": 0.25, "screening": 0.229, "electrons": "15 σ, 13 π, 4 δ", "spin": 2, "S²": 2.0, "highest_filled_level_eV": -4.21, "dipole_D": -0.17, "next_configuration_eV": 0.45, "starts_tried": 11}, {"distance_Å": 0.3, "screening": 0.178, "electrons": "15 σ, 13 π, 4 δ", "spin": 2, "S²": 2.0, "highest_filled_level_eV": -4.17, "dipole_D": -0.23, "next_configuration_eV": 0.39, "starts_tried": 11}, {"distance_Å": 0.35, "screening": 0.14, "electrons": "15 σ, 13 π, 4 δ", "spin": 2, "S²": 2.0, "highest_filled_level_eV": -4.13, "dipole_D": -0.31, "next_configuration_eV": 0.35, "starts_tried": 11}, {"distance_Å": 0.4, "screening": 0.113, "electrons": "15 σ, 13 π, 4 δ", "spin": 2, "S²": 2.0, "highest_filled_level_eV": -4.09, "dipole_D": -0.4, "spin_in_other_methods": {"LDA": 0, "ωB97M-V": 0, "CCSD(T)": 0}, "next_configuration_eV": 0.31, "starts_tried": 11}, {"distance_Å": 0.45, "screening": 0.0928, "electrons": "15 σ, 13 π, 4 δ", "spin": 2, "S²": 2.0, "highest_filled_level_eV": -4.02, "dipole_D": -0.52, "spin_in_other_methods": {"LDA": 0, "ωB97M-V": 0, "CCSD(T)": 0}, "next_configuration_eV": 0.24, "starts_tried": 10}, {"distance_Å": 0.5, "screening": 0.0775, "electrons": "15 σ, 13 π, 4 δ", "spin": 2, "S²": 2.0, "highest_filled_level_eV": -3.93, "dipole_D": -0.66, "spin_in_other_methods": {"LDA": 0, "PBE0": 0, "ωB97M-V": 0, "MP2": 0, "CCSD(T)": 0}, "next_configuration_eV": 0.13, "starts_tried": 10}, {"distance_Å": 0.6, "screening": 0.0553, "electrons": "16 σ, 12 π, 4 δ", "spin": 0, "S²": 0.0, "highest_filled_level_eV": -3.86, "dipole_D": -3.7, "spin_in_other_methods": {"Hartree–Fock": 2}, "next_configuration_eV": 0.15, "starts_tried": 9}, {"distance_Å": 0.7, "screening": 0.0395, "electrons": "16 σ, 12 π, 4 δ", "spin": 0, "S²": 0.0, "highest_filled_level_eV": -3.88, "dipole_D": -4.24, "spin_in_other_methods": {"Hartree–Fock": 2}, "next_configuration_eV": 0.47, "starts_tried": 7}, {"distance_Å": 0.8, "screening": 0.0281, "electrons": "16 σ, 12 π, 4 δ", "spin": 0, "S²": 0.0, "highest_filled_level_eV": -3.96, "dipole_D": -4.47, "next_configuration_eV": 0.79, "starts_tried": 7}, {"distance_Å": 0.9, "screening": 0.0199, "electrons": "16 σ, 12 π, 4 δ", "spin": 0, "S²": 0.0, "highest_filled_level_eV": -4.09, "dipole_D": -4.46, "starts_tried": 7}, {"distance_Å": 1.0, "screening": 0.0143, "electrons": "16 σ, 12 π, 4 δ", "spin": 0, "S²": 0.0, "highest_filled_level_eV": -4.24, "dipole_D": -4.32, "starts_tried": 7}, {"distance_Å": 1.1, "screening": 0.0105, "electrons": "16 σ, 12 π, 4 δ", "spin": 0, "S²": 0.0, "highest_filled_level_eV": -4.39, "dipole_D": -4.11, "starts_tried": 7}, {"distance_Å": 1.2, "screening": 0.00792, "electrons": "16 σ, 12 π, 4 δ", "spin": 0, "S²": 0.0, "highest_filled_level_eV": -4.55, "dipole_D": -3.85, "starts_tried": 7}, {"distance_Å": 1.3, "screening": 0.00612, "electrons": "16 σ, 12 π, 4 δ", "spin": 0, "S²": 0.0, "highest_filled_level_eV": -4.71, "dipole_D": -3.56, "starts_tried": 7}, {"distance_Å": 1.4, "screening": 0.00484, "electrons": "16 σ, 12 π, 4 δ", "spin": 0, "S²": 0.0, "highest_filled_level_eV": -4.87, "dipole_D": -3.23, "starts_tried": 7}, {"distance_Å": 1.5, "screening": 0.0039, "electrons": "16 σ, 12 π, 4 δ", "spin": 0, "S²": 0.0, "highest_filled_level_eV": -5.03, "dipole_D": -2.89, "starts_tried": 7}, {"distance_Å": 1.6, "screening": 0.00317, "electrons": "16 σ, 12 π, 4 δ", "spin": 0, "S²": 0.0, "highest_filled_level_eV": -5.19, "dipole_D": -2.55, "starts_tried": 6}, {"distance_Å": 1.8, "screening": 0.00214, "electrons": "16 σ, 12 π, 4 δ", "spin": 0, "S²": 0.0, "highest_filled_level_eV": -5.47, "dipole_D": -1.92, "starts_tried": 5}, {"distance_Å": 2.0, "screening": 0.00145, "electrons": "16 σ, 12 π, 4 δ", "spin": 0, "S²": 0.0, "highest_filled_level_eV": -5.69, "dipole_D": -1.39, "starts_tried": 5}, {"distance_Å": 2.2, "screening": 0.000969, "electrons": "16 σ, 12 π, 4 δ", "spin": 0, "S²": 0.0, "highest_filled_level_eV": -5.85, "dipole_D": -0.99, "starts_tried": 5}, {"distance_Å": 2.4, "screening": 0.000641, "electrons": "16 σ, 12 π, 4 δ", "spin": 0, "S²": 0.0, "highest_filled_level_eV": -5.97, "dipole_D": -0.68, "starts_tried": 5}, {"distance_Å": 2.6, "screening": 0.00042, "electrons": "16 σ, 12 π, 4 δ", "spin": 0, "S²": 0.0, "highest_filled_level_eV": -6.06, "dipole_D": -0.47, "starts_tried": 5}, {"distance_Å": 2.8, "screening": 0.000274, "electrons": "16 σ, 12 π, 4 δ", "spin": 0, "S²": 0.0, "highest_filled_level_eV": -6.11, "dipole_D": -0.31, "starts_tried": 5}, {"distance_Å": 3.0, "screening": 0.000179, "electrons": "16 σ, 12 π, 4 δ", "spin": 0, "S²": 0.0, "highest_filled_level_eV": -6.15, "dipole_D": -0.21, "starts_tried": 5}]}, "convergence_with_the_basis": [{"distance_Å": 0.125, "r²SCAN_eV": {"double_zeta": 3043.9, "triple_zeta": 3039.3, "quadruple_zeta": 3038.7}, "triple_over_quadruple_in_%": 0.0}, {"distance_Å": 0.35, "r²SCAN_eV": {"double_zeta": 348.6, "triple_zeta": 345.9, "quadruple_zeta": 345.1}, "triple_over_quadruple_in_%": 0.2}, {"distance_Å": 0.8, "r²SCAN_eV": {"double_zeta": 30.65, "triple_zeta": 30.3, "quadruple_zeta": 30.25}, "triple_over_quadruple_in_%": 0.1}, {"distance_Å": 1.4, "r²SCAN_eV": {"double_zeta": 3.025, "triple_zeta": 2.987, "quadruple_zeta": 2.984}, "triple_over_quadruple_in_%": 0.1}], "against_VASP": {"about": "How close VASP's PAW files can come. These are other runs than those above: r²SCAN without spin and with Fermi smearing of 0.3 eV, for the pair and its atoms, so that both codes treat spin and occupations alike. The values are free energies. VASP had its PBE-made files, a cubic box of 11 Å and the stated cutoff. Its error is against PySCF with all electrons, and includes those of its frozen cores, its overlapping spheres, its cutoff and its box, and that of PySCF's basis. The box's reached 3.5% in tests with Cs, at 3 eV. VASP's error is given as a percentage only where the all-electron repulsion is over 3 eV. A null is a run that didn't converge or finish, as VASP's may not where its spheres overlap far.", "values": [{"distance_Å": 0.45, "all_electrons_eV": 178.1, "VASP_eV": {"He and Zn at 400 eV": 220.9, "He_GW and Zn_sv_GW at 900 eV": 287.6}, "error_in_%": {"He and Zn at 400 eV": 24.1, "He_GW and Zn_sv_GW at 900 eV": 61.5}}, {"distance_Å": 0.5, "all_electrons_eV": 133.7, "VASP_eV": {"He and Zn at 400 eV": 168.6, "He_GW and Zn_sv_GW at 900 eV": 205.7}, "error_in_%": {"He and Zn at 400 eV": 26.0, "He_GW and Zn_sv_GW at 900 eV": 53.8}}, {"distance_Å": 0.6, "all_electrons_eV": 79.44, "VASP_eV": {"He and Zn at 400 eV": 99.11, "He_GW and Zn_sv_GW at 900 eV": 106.8}, "error_in_%": {"He and Zn at 400 eV": 24.7, "He_GW and Zn_sv_GW at 900 eV": 34.5}}, {"distance_Å": 0.7, "all_electrons_eV": 48.66, "VASP_eV": {"He and Zn at 400 eV": 58.19, "He_GW and Zn_sv_GW at 900 eV": 57.72}, "error_in_%": {"He and Zn at 400 eV": 19.6, "He_GW and Zn_sv_GW at 900 eV": 18.6}}, {"distance_Å": 0.8, "all_electrons_eV": 30.23, "VASP_eV": {"He and Zn at 400 eV": 34.15, "He_GW and Zn_sv_GW at 900 eV": 32.8}, "error_in_%": {"He and Zn at 400 eV": 12.9, "He_GW and Zn_sv_GW at 900 eV": 8.5}}, {"distance_Å": 0.9, "all_electrons_eV": 19.09, "VASP_eV": {"He and Zn at 400 eV": 20.4, "He_GW and Zn_sv_GW at 900 eV": 19.68}, "error_in_%": {"He and Zn at 400 eV": 6.8, "He_GW and Zn_sv_GW at 900 eV": 3.1}}, {"distance_Å": 1.0, "all_electrons_eV": 12.36, "VASP_eV": {"He and Zn at 400 eV": 12.75, "He_GW and Zn_sv_GW at 900 eV": 12.45}, "error_in_%": {"He and Zn at 400 eV": 3.2, "He_GW and Zn_sv_GW at 900 eV": 0.8}}, {"distance_Å": 1.1, "all_electrons_eV": 8.244, "VASP_eV": {"He and Zn at 400 eV": 8.423, "He_GW and Zn_sv_GW at 900 eV": 8.281}, "error_in_%": {"He and Zn at 400 eV": 2.2, "He_GW and Zn_sv_GW at 900 eV": 0.4}}, {"distance_Å": 1.2, "all_electrons_eV": 5.691, "VASP_eV": {"He and Zn at 400 eV": 5.833, "He_GW and Zn_sv_GW at 900 eV": 5.734}, "error_in_%": {"He and Zn at 400 eV": 2.5, "He_GW and Zn_sv_GW at 900 eV": 0.8}}, {"distance_Å": 1.3, "all_electrons_eV": 4.061, "VASP_eV": {"He and Zn at 400 eV": 4.164, "He_GW and Zn_sv_GW at 900 eV": 4.095}, "error_in_%": {"He and Zn at 400 eV": 2.5, "He_GW and Zn_sv_GW at 900 eV": 0.8}}, {"distance_Å": 1.4, "all_electrons_eV": 2.983, "VASP_eV": {"He and Zn at 400 eV": 3.048, "He_GW and Zn_sv_GW at 900 eV": 3.004}}, {"distance_Å": 1.5, "all_electrons_eV": 2.241, "VASP_eV": {"He and Zn at 400 eV": 2.277, "He_GW and Zn_sv_GW at 900 eV": 2.25}}, {"distance_Å": 1.6, "all_electrons_eV": 1.712, "VASP_eV": {"He and Zn at 400 eV": 1.734, "He_GW and Zn_sv_GW at 900 eV": 1.717}}]}, "run_times": ["a free atom's levels in PySCF, in r²SCAN and then Hartree–Fock, to choose its frozen core, 2 runs (1 atoms): 2 to 3 s each on 16 vCPUs (AMD EPYC).", "all-electron runs of a free atom in PySCF: a search of its configurations in r²SCAN, and then LDA, PBE0, ωB97M-V, Hartree–Fock, MP2 and CCSD(T), 2 runs (1 atoms): 6 to 52 s each on 16 vCPUs (AMD EPYC).", "all-electron runs of the pair at each distance in PySCF: a search of its configurations in r²SCAN, and then LDA, PBE0, ωB97M-V, Hartree–Fock, MP2 and CCSD(T) (2 atoms): 1,525 s on 16 vCPUs (AMD EPYC).", "a search of the pair's configurations, in all-electron Hartree–Fock in PySCF (2 atoms): 48 s on 16 vCPUs (AMD EPYC).", "all-electron r²SCAN single points without spin in PySCF, of the pair and its atoms (2 atoms): 32 s on 16 vCPUs (Intel Xeon)."]}